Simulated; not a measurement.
{"material": "ScGa on SiGe(001)", "family": "metallic compounds on silicon and germanium", "design": {"semiconductor": "SiGe", "face": "(001)", "contact": "ScGa"}, "name": "ScGa on SiGe(001)", "semiconductor": "SiGe", "semiconductor_face": "(001)", "contact": "ScGa", "contact_structure": "relaxed from COD 2310243", "contact_space_group": "Cmcm", "spin": "none, so any magnetic order is left out", "terminating_element": null, "segregated_element": null, "method": "Periodic cells of alternating semiconductor and contact, each with two interfaces and its own orientation of the contact, which takes the strain. The learned potential PET-MAD chose each cell's endings and arrangement. Our DFT code then relaxed all but the semiconductor's middle in r²SCAN (PAW, 480 eV). A barrier joins r²SCAN's Fermi level to the bulk's HSE06 band edges through the electrostatic potential in that middle, with spin–orbit coupling in the valence edge. It and the interface energy are means of the cell's two interfaces. The interface energy is against the bulk semiconductor and the strained contact, whose strain energy is the learned potential's, at the chemical potentials given, which are in the middle of any range that is left free, and against the pure element for any added atoms. That with no reservoir has each cell at the potentials that favour it least, of those that the two crystals allow. A relaxation has settled once its forces are under 0.12 eV/Å and the next step promises under 0.03 eV, or once they are under 0.35 eV/Å and two steps have gained under 0.03 eV.", "check_against_measurements": {"summary": "This method failed its comparison with measurements on such contacts. Against published barriers of 12 compound contacts on Si and Ge, half of them sputtered nitrides and most with one reading, it was 0.30 eV off (root mean square). The difference between two contacts was 0.36 eV off, which is worse than the 0.26 eV of predicting none, and had the right sign in only 7 of 18 pairs that differ by 0.2 eV or more. Three of the nitrides, including the worst miss, had an amorphous layer at the interface, which the calculation lacks, but it fails without them too. SiGe and interface energies are unchecked. So these values are this method's, and aren't known to be a real contact's.", "properties": {}}, "notes": ["every interface is clean and at 0 K; the search lets the outer 3 to 4 Å of each crystal mix, which for a reactive metal can take up most or all of the contact, as that may be only 11 Å thick", "the search is short and can miss the lowest arrangement, and the barriers have no image lowering or band bending", "the k-mesh is shifted to leave out the zone's centre, so states at a band's very edge aren't sampled; a negative barrier means that the Fermi level lies in the band, and its size is rough", "VASP supplied the band edges' small steps from the k-mesh to the true extrema, and the spin–orbit shift", "SiGe is an ordered crystal, which stands for the alloy with equal parts"], "caution": "Some of these results are doubtful; see the notes after them.", "electron_barrier_eV": 0.25, "hole_barrier_eV": 0.79, "hse06_band_gap_eV": 1.03, "interface_energy_J_per_m2": -0.38, "interface_energy_with_no_reservoir_J_per_m2": 0.48, "values_are": "means over the cells", "cells_without_a_result": 0, "barrier_standard_error_eV": 0.17, "barrier_standard_error_is": "from these cells' scatter", "chemical_potentials_against_the_elements_eV": {"Si": 0.01, "Ge": 0.01, "Sc": -0.7, "Ga": -0.7}, "cells": [{"contact_face": "(010)", "contact_strains_percent": [1.4, -3.1], "area_angstrom2": 61.5, "formula": "Ga16Ge37Sc24Si31", "electron_barrier_eV": 0.08, "hole_barrier_eV": 0.95, "interface_energy_J_per_m2": -0.5, "k_mesh": [4, 4, 1], "largest_force_eV_per_angstrom": 0.042, "relaxation_settled": true, "thickest_mixed_layer_angstrom": 0.0, "contact_atoms": 40, "contact_atoms_over_3.6_angstrom_from_the_semiconductors": 24, "structure_from_the_learned_potential": {"lattice_angstrom": [[7.841, 0.0, 0.0], [0.0, 7.841, 0.0], [1.947, -1.977, 36.086]], "species": ["Ga", "Ga", "Ga", "Ga", "Sc", "Sc", "Sc", "Sc", "Sc", "Sc", "Sc", "Sc", "Ge", "Ge", "Ge", "Ge", "Si", "Si", "Si", "Ge", "Ge", "Ge", "Ge", "Ge", "Si", "Si", "Si", "Si", "Ge", "Ge", "Ge", "Ge", "Si", "Si", "Si", "Si", "Ge", "Ge", "Ge", "Ge", "Si", "Si", "Si", "Si", "Ge", "Ge", "Ge", "Ge", "Si", "Si", "Si", "Si", "Ge", "Ge", "Ge", "Ge", "Si", "Si", "Si", "Si", "Ge", "Ge", "Ge", "Ge", "Si", "Si", "Si", "Si", "Ge", "Ge", "Ge", "Ge", "Si", "Si", "Si", "Si", "Ge", "Ge", "Ge", "Ge", "Sc", "Sc", "Sc", "Sc", "Sc", "Sc", "Sc", "Sc", "Ga", "Ga", "Ga", "Ga", "Ga", "Ga", "Ga", "Ga", "Sc", "Sc", "Sc", "Sc", "Sc", "Sc", "Sc", "Sc", "Ga", "Ga", "Ga", "Ga"], "cartesian_positions_angstrom": [[5.889, 0.008, -13.979], [5.889, 3.919, -13.979], [1.968, 7.844, -13.974], [1.968, 3.924, -13.974], [3.93, 5.886, -13.368], [7.846, 5.886, -13.368], [3.923, 1.965, -13.358], [0.012, 1.965, -13.358], [1.966, 7.831, -11.13], [5.886, 0.026, -11.136], [5.886, 3.909, -11.136], [1.966, 3.945, -11.131], [3.972, 5.889, -10.607], [7.8, 5.889, -10.607], [3.914, 1.968, -10.571], [0.017, 1.968, -10.572], [1.967, 1.964, -9.057], [5.888, 5.884, -9.063], [5.888, 1.963, -9.057], [1.967, 5.884, -9.029], [5.884, 3.923, -7.642], [5.884, 7.841, -7.642], [1.963, 0.039, -7.603], [1.963, 3.886, -7.603], [3.931, 3.921, -6.248], [3.932, 0.002, -6.248], [-0.008, 3.921, -6.248], [-0.008, 0.002, -6.247], [3.921, 5.881, -4.852], [3.921, 1.96, -4.852], [0.0, 5.881, -4.852], [0.0, 1.96, -4.852], [5.881, 1.96, -3.465], [5.881, 5.881, -3.465], [1.96, 1.96, -3.465], [1.96, 5.881, -3.465], [5.881, 3.921, -2.079], [5.881, 0.0, -2.079], [1.96, 3.921, -2.079], [1.96, 0.0, -2.079], [0.0, 0.0, -0.693], [0.0, 3.921, -0.693], [3.921, 0.0, -0.693], [3.921, 3.921, -0.693], [0.0, 1.96, 0.693], [0.0, 5.881, 0.693], [3.921, 1.96, 0.693], [3.921, 5.881, 0.693], [1.96, 5.881, 2.079], [1.96, 1.96, 2.079], [5.881, 5.881, 2.079], [5.881, 1.96, 2.079], [1.96, 0.0, 3.465], [1.96, 3.921, 3.465], [5.881, 0.0, 3.465], [5.881, 3.921, 3.465], [3.921, 3.921, 4.852], [3.921, 0.0, 4.852], [7.841, 3.921, 4.852], [7.841, 0.0, 4.852], [3.92, 5.88, 6.242], [3.92, 1.96, 6.242], [7.84, 5.88, 6.242], [7.84, 1.96, 6.242], [5.879, 1.955, 7.635], [1.958, 1.955, 7.635], [5.879, 5.876, 7.635], [1.959, 5.876, 7.635], [5.88, 7.835, 9.01], [1.959, 3.914, 9.01], [1.959, 7.835, 9.01], [5.88, 3.914, 9.01], [7.839, 3.914, 10.421], [3.918, 3.914, 10.421], [7.839, 7.834, 10.421], [3.918, 7.834, 10.421], [7.835, 1.951, 11.932], [3.914, 1.951, 11.932], [7.835, 5.872, 11.932], [3.914, 5.872, 11.932], [5.876, 7.832, 12.485], [5.876, 3.911, 12.486], [1.955, 3.911, 12.486], [1.955, 7.832, 12.486], [-0.001, 1.945, 14.713], [-0.001, 5.865, 14.713], [3.92, 1.944, 14.713], [3.92, 5.865, 14.713], [5.88, 7.824, 15.326], [1.959, 3.903, 15.327], [5.88, 3.903, 15.327], [1.959, 7.824, 15.326], [7.84, 7.826, 16.958], [7.84, 3.906, 16.96], [3.919, 7.826, 16.958], [3.919, 3.906, 16.959], [5.878, 5.868, 17.583], [5.878, 1.948, 17.583], [1.958, 5.868, 17.583], [1.958, 1.948, 17.583], [7.836, 7.827, 19.851], [7.836, 3.907, 19.854], [3.916, 7.827, 19.853], [3.916, 3.907, 19.854], [5.876, 5.867, 20.476], [5.876, 1.944, 20.476], [1.956, 5.868, 20.476], [1.956, 1.943, 20.476]]}, "structure_relaxed_in_r2scan": {"lattice_angstrom": [[7.841, 0.0, 0.0], [0.0, 7.841, 0.0], [1.953, -1.979, 36.094]], "species": ["Ga", "Ga", "Ga", "Ga", "Sc", "Sc", "Sc", "Sc", "Sc", "Sc", "Sc", "Sc", "Ge", "Ge", "Ge", "Ge", "Si", "Si", "Si", "Ge", "Ge", "Ge", "Ge", "Ge", "Si", "Si", "Si", "Si", "Ge", "Ge", "Ge", "Ge", "Si", "Si", "Si", "Si", "Ge", "Ge", "Ge", "Ge", "Si", "Si", "Si", "Si", "Ge", "Ge", "Ge", "Ge", "Si", "Si", "Si", "Si", "Ge", "Ge", "Ge", "Ge", "Si", "Si", "Si", "Si", "Ge", "Ge", "Ge", "Ge", "Si", "Si", "Si", "Si", "Ge", "Ge", "Ge", "Ge", "Si", "Si", "Si", "Si", "Ge", "Ge", "Ge", "Ge", "Sc", "Sc", "Sc", "Sc", "Sc", "Sc", "Sc", "Sc", "Ga", "Ga", "Ga", "Ga", "Ga", "Ga", "Ga", "Ga", "Sc", "Sc", "Sc", "Sc", "Sc", "Sc", "Sc", "Sc", "Ga", "Ga", "Ga", "Ga"], "cartesian_positions_angstrom": [[5.884, 0.008, -14.009], [5.884, 3.924, -14.009], [1.964, 7.85, -13.996], [1.963, 3.923, -13.996], [3.922, 5.886, -13.392], [7.846, 5.886, -13.392], [3.929, 1.966, -13.382], [-0.003, 1.966, -13.382], [1.962, 7.826, -11.175], [5.883, 0.022, -11.197], [5.883, 3.908, -11.197], [1.962, 3.946, -11.175], [3.966, 5.886, -10.648], [7.799, 5.886, -10.648], [3.918, 1.965, -10.611], [0.006, 1.966, -10.611], [1.961, 1.964, -9.044], [5.882, 5.885, -9.057], [5.882, 1.964, -9.034], [1.962, 5.885, -9.013], [5.881, 3.929, -7.639], [5.881, 7.839, -7.639], [1.961, 0.045, -7.599], [1.96, 3.882, -7.599], [3.93, 3.919, -6.243], [3.93, 0.003, -6.243], [-0.009, 3.919, -6.243], [-0.009, 0.003, -6.243], [3.921, 5.881, -4.852], [3.921, 1.96, -4.852], [0.0, 5.881, -4.852], [0.0, 1.96, -4.852], [5.881, 1.96, -3.465], [5.881, 5.881, -3.465], [1.96, 1.96, -3.465], [1.96, 5.881, -3.465], [5.881, 3.921, -2.079], [5.881, 0.0, -2.079], [1.96, 3.921, -2.079], [1.96, 0.0, -2.079], [0.0, 0.0, -0.693], [0.0, 3.921, -0.693], [3.921, 0.0, -0.693], [3.921, 3.921, -0.693], [0.0, 1.96, 0.693], [0.0, 5.881, 0.693], [3.921, 1.96, 0.693], [3.921, 5.881, 0.693], [1.96, 5.881, 2.079], [1.96, 1.96, 2.079], [5.881, 5.881, 2.079], [5.881, 1.96, 2.079], [1.96, 0.0, 3.465], [1.96, 3.921, 3.465], [5.881, 0.0, 3.465], [5.881, 3.921, 3.465], [3.921, 3.921, 4.852], [3.921, 0.0, 4.852], [7.841, 3.921, 4.852], [7.841, 0.0, 4.852], [3.92, 5.88, 6.245], [3.92, 1.96, 6.245], [7.84, 5.88, 6.245], [7.84, 1.96, 6.245], [5.88, 1.956, 7.637], [1.959, 1.956, 7.637], [5.88, 5.877, 7.637], [1.959, 5.877, 7.637], [5.879, 7.837, 9.016], [1.959, 3.916, 9.016], [1.959, 7.837, 9.016], [5.879, 3.916, 9.016], [7.839, 3.914, 10.415], [3.918, 3.914, 10.415], [7.839, 7.834, 10.415], [3.918, 7.834, 10.415], [7.838, 1.953, 11.958], [3.917, 1.953, 11.958], [7.838, 5.873, 11.958], [3.917, 5.873, 11.958], [5.878, 7.834, 12.526], [5.878, 3.913, 12.527], [1.957, 3.913, 12.527], [1.957, 7.834, 12.526], [-0.002, 1.95, 14.735], [-0.002, 5.87, 14.735], [3.918, 1.95, 14.735], [3.918, 5.87, 14.735], [5.878, 7.831, 15.319], [1.958, 3.91, 15.321], [5.879, 3.91, 15.32], [1.958, 7.831, 15.319], [7.839, 7.829, 16.948], [7.839, 3.909, 16.951], [3.918, 7.829, 16.949], [3.918, 3.908, 16.95], [5.877, 5.869, 17.579], [5.877, 1.948, 17.579], [1.958, 5.869, 17.579], [1.958, 1.948, 17.579], [7.837, 7.829, 19.837], [7.837, 3.908, 19.844], [3.917, 7.829, 19.846], [3.917, 3.908, 19.844], [5.875, 5.87, 20.443], [5.875, 1.946, 20.443], [1.958, 5.87, 20.443], [1.958, 1.946, 20.443]]}}, {"contact_face": "(010)", "contact_strains_percent": [1.4, -3.1], "area_angstrom2": 76.9, "formula": "Ga20Ge45Sc33Si40", "electron_barrier_eV": 0.42, "hole_barrier_eV": 0.62, "interface_energy_J_per_m2": -0.26, "rough_electron_barriers_at_the_semiconductors_upper_and_lower_faces_from_the_field_in_its_middle_eV": [0.33, 0.5], "depth_of_the_deepest_atom_whose_bonding_differs_from_the_bulks_angstrom": 4.2, "k_mesh": [4, 4, 1], "largest_force_eV_per_angstrom": 0.106, "relaxation_settled": true, "thickest_mixed_layer_angstrom": 2.5, "contact_atoms": 53, "contact_atoms_over_3.6_angstrom_from_the_semiconductors": 30, "structure_from_the_learned_potential": {"lattice_angstrom": [[3.921, 7.841, 0.0], [-7.841, 3.921, 0.0], [-2.605, 3.02, 37.028]], "species": ["Ga", "Ga", "Ga", "Ga", "Ga", "Sc", "Sc", "Sc", "Sc", "Sc", "Sc", "Sc", "Sc", "Sc", "Sc", "Ge", "Ge", "Ge", "Ge", "Ge", "Si", "Si", "Si", "Si", "Si", "Sc", "Ge", "Ge", "Ge", "Ge", "Ge", "Si", "Si", "Si", "Si", "Si", "Ge", "Ge", "Ge", "Ge", "Ge", "Si", "Si", "Si", "Si", "Si", "Ge", "Ge", "Ge", "Ge", "Ge", "Si", "Si", "Si", "Si", "Si", "Ge", "Ge", "Ge", "Ge", "Ge", "Si", "Si", "Si", "Si", "Si", "Ge", "Ge", "Ge", "Ge", "Ge", "Si", "Si", "Si", "Si", "Si", "Ge", "Ge", "Ge", "Ge", "Ge", "Si", "Si", "Si", "Si", "Si", "Ge", "Ge", "Ge", "Ge", "Ge", "Si", "Si", "Sc", "Sc", "Si", "Si", "Si", "Ge", "Ge", "Ge", "Ge", "Ge", "Sc", "Sc", "Sc", "Sc", "Sc", "Sc", "Sc", "Sc", "Sc", "Sc", "Ga", "Ga", "Ga", "Ga", "Ga", "Ga", "Ga", "Ga", "Ga", "Ga", "Sc", "Sc", "Sc", "Sc", "Sc", "Sc", "Sc", "Sc", "Sc", "Sc", "Ga", "Ga", "Ga", "Ga", "Ga"], "cartesian_positions_angstrom": [[-3.18, 6.123, -14.328], [-6.329, 3.752, -14.295], [2.29, 5.331, -14.284], [-0.042, 8.443, -14.294], [-0.84, 2.966, -14.268], [-5.939, 6.484, -13.726], [-3.575, 3.36, -13.722], [-2.775, 8.882, -13.665], [2.698, 8.058, -13.65], [-0.465, 5.721, -13.628], [-3.336, 6.166, -11.428], [-5.516, 9.117, -11.37], [-0.017, 8.537, -11.395], [-6.28, 3.773, -11.216], [-0.936, 2.942, -11.247], [-6.061, 6.456, -11.092], [-3.597, 3.456, -11.065], [2.774, 8.012, -10.845], [-2.8, 8.892, -10.862], [-0.616, 5.751, -10.783], [1.193, 6.708, -9.483], [-1.204, 9.712, -9.1], [-5.022, 6.001, -9.011], [-2.579, 1.979, -9.088], [-2.388, 5.942, -8.912], [-4.101, 10.043, -8.576], [-5.732, 3.971, -7.829], [-5.796, 7.962, -7.785], [1.804, 8.02, -7.543], [-1.971, 7.894, -7.578], [-1.999, 3.933, -7.672], [-0.076, 7.841, -6.149], [-3.916, 3.908, -6.235], [-3.963, 7.866, -6.226], [0.047, 0.004, -6.332], [0.052, 3.909, -6.348], [-3.921, 1.96, -4.852], [-3.921, 5.881, -4.852], [-3.921, 9.802, -4.852], [0.0, 1.96, -4.852], [0.0, 5.881, -4.852], [1.96, 5.881, -3.465], [-1.96, 1.96, -3.465], [-1.96, 5.881, -3.465], [-1.96, 9.802, -3.465], [-5.881, 5.881, -3.465], [1.96, 7.841, -2.079], [-1.96, 3.921, -2.079], [-1.96, 7.841, -2.079], [-5.881, 3.921, -2.079], [1.96, 3.921, -2.079], [-3.921, 7.841, -0.693], [0.0, 0.0, -0.693], [0.0, 3.921, -0.693], [0.0, 7.841, -0.693], [-3.921, 3.921, -0.693], [-3.921, 9.802, 0.693], [0.0, 1.96, 0.693], [0.0, 5.881, 0.693], [-3.921, 1.96, 0.693], [-3.921, 5.881, 0.693], [-1.96, 5.881, 2.079], [-1.96, 9.802, 2.079], [-5.881, 5.881, 2.079], [1.96, 5.881, 2.079], [-1.96, 1.96, 2.079], [-1.96, 7.841, 3.465], [-5.881, 3.921, 3.465], [1.96, 3.921, 3.465], [1.96, 7.841, 3.465], [-1.96, 3.921, 3.465], [0.0, 3.921, 4.852], [0.0, 7.841, 4.852], [-3.921, 3.921, 4.852], [-3.921, 7.841, 4.852], [0.0, 0.0, 4.852], [0.047, 5.878, 6.227], [-3.925, 1.959, 6.261], [-3.973, 5.886, 6.213], [-3.869, 9.79, 6.254], [-0.043, 1.966, 6.265], [-1.974, 5.861, 7.508], [-5.921, 6.002, 7.635], [2.019, 5.744, 7.63], [-1.929, 9.794, 7.698], [-1.998, 1.92, 7.693], [-5.876, 4.114, 9.014], [-1.907, 4.034, 9.009], [-2.067, 7.661, 9.025], [2.062, 7.596, 9.06], [1.94, 3.916, 9.213], [-0.063, 7.191, 10.427], [-3.868, 4.156, 10.463], [-2.296, 1.818, 10.58], [-1.785, 9.796, 10.606], [-0.028, 4.356, 10.624], [0.127, 0.446, 10.651], [-4.026, 7.945, 10.767], [-3.488, 5.952, 12.188], [-0.259, 8.416, 12.494], [2.086, 5.17, 12.669], [-6.596, 3.55, 12.664], [-1.156, 2.971, 12.714], [-6.276, 6.372, 12.875], [-0.627, 5.672, 12.944], [-3.864, 3.303, 13.07], [2.494, 7.905, 13.119], [-3.106, 8.67, 13.182], [-3.457, 5.977, 15.267], [-0.284, 8.34, 15.331], [2.048, 5.19, 15.362], [-6.585, 3.641, 15.371], [-1.069, 2.883, 15.385], [-6.174, 6.369, 15.93], [-0.706, 5.628, 15.938], [-3.84, 3.252, 15.956], [2.441, 7.966, 15.994], [-3.026, 8.701, 16.0], [-1.471, 9.906, 17.601], [0.101, 1.289, 17.604], [-2.27, 4.445, 17.574], [-4.619, 7.535, 17.584], [0.857, 6.789, 17.593], [-5.005, 4.812, 18.216], [0.481, 4.039, 18.194], [-1.88, 7.166, 18.233], [-4.23, 10.292, 18.212], [-2.651, 1.697, 18.221], [-1.478, 9.906, 20.487], [0.09, 1.284, 20.489], [-2.27, 4.427, 20.488], [-4.616, 7.55, 20.489], [0.869, 6.783, 20.478], [-5.001, 4.804, 21.11], [0.476, 4.032, 21.087], [-1.882, 7.171, 21.124], [-4.216, 10.303, 21.094], [-2.657, 1.677, 21.111]]}, "structure_relaxed_in_r2scan": {"lattice_angstrom": [[3.921, 7.841, 0.0], [-7.841, 3.921, 0.0], [-2.646, 2.894, 36.996]], "species": ["Ga", "Ga", "Ga", "Ga", "Ga", "Sc", "Sc", "Sc", "Sc", "Sc", "Sc", "Sc", "Sc", "Sc", "Sc", "Ge", "Ge", "Ge", "Ge", "Ge", "Si", "Si", "Si", "Si", "Si", "Sc", "Ge", "Ge", "Ge", "Ge", "Ge", "Si", "Si", "Si", "Si", "Si", "Ge", "Ge", "Ge", "Ge", "Ge", "Si", "Si", "Si", "Si", "Si", "Ge", "Ge", "Ge", "Ge", "Ge", "Si", "Si", "Si", "Si", "Si", "Ge", "Ge", "Ge", "Ge", "Ge", "Si", "Si", "Si", "Si", "Si", "Ge", "Ge", "Ge", "Ge", "Ge", "Si", "Si", "Si", "Si", "Si", "Ge", "Ge", "Ge", "Ge", "Ge", "Si", "Si", "Si", "Si", "Si", "Ge", "Ge", "Ge", "Ge", "Ge", "Si", "Si", "Sc", "Sc", "Si", "Si", "Si", "Ge", "Ge", "Ge", "Ge", "Ge", "Sc", "Sc", "Sc", "Sc", "Sc", "Sc", "Sc", "Sc", "Sc", "Sc", "Ga", "Ga", "Ga", "Ga", "Ga", "Ga", "Ga", "Ga", "Ga", "Ga", "Sc", "Sc", "Sc", "Sc", "Sc", "Sc", "Sc", "Sc", "Sc", "Sc", "Ga", "Ga", "Ga", "Ga", "Ga"], "cartesian_positions_angstrom": [[-3.174, 6.195, -14.303], [-6.338, 3.834, -14.27], [2.298, 5.411, -14.29], [-0.048, 8.518, -14.291], [-0.827, 3.051, -14.247], [-5.92, 6.565, -13.718], [-3.581, 3.422, -13.737], [-2.764, 8.952, -13.68], [2.682, 8.149, -13.644], [-0.452, 5.797, -13.644], [-3.308, 6.204, -11.434], [-5.536, 9.22, -11.461], [-0.022, 8.62, -11.412], [-6.301, 3.848, -11.222], [-0.932, 3.064, -11.303], [-6.052, 6.541, -11.078], [-3.612, 3.521, -11.071], [2.766, 8.146, -10.825], [-2.821, 8.961, -10.864], [-0.582, 5.884, -10.899], [1.21, 6.719, -9.514], [-1.301, 9.688, -9.052], [-5.026, 6.03, -8.994], [-2.639, 1.971, -9.123], [-2.425, 5.955, -8.926], [-4.182, 10.051, -8.614], [-5.772, 3.978, -7.84], [-5.809, 7.965, -7.726], [1.808, 8.037, -7.557], [-1.978, 7.87, -7.551], [-1.992, 3.929, -7.71], [-0.061, 7.835, -6.141], [-3.915, 3.904, -6.255], [-3.97, 7.859, -6.193], [0.033, 0.002, -6.302], [0.042, 3.91, -6.332], [-3.921, 1.96, -4.852], [-3.921, 5.881, -4.852], [-3.921, 9.802, -4.852], [0.0, 1.96, -4.852], [0.0, 5.881, -4.852], [1.96, 5.881, -3.465], [-1.96, 1.96, -3.465], [-1.96, 5.881, -3.465], [-1.96, 9.802, -3.465], [-5.881, 5.881, -3.465], [1.96, 7.841, -2.079], [-1.96, 3.921, -2.079], [-1.96, 7.841, -2.079], [-5.881, 3.921, -2.079], [1.96, 3.921, -2.079], [-3.921, 7.841, -0.693], [0.0, 0.0, -0.693], [0.0, 3.921, -0.693], [0.0, 7.841, -0.693], [-3.921, 3.921, -0.693], [-3.921, 9.802, 0.693], [0.0, 1.96, 0.693], [0.0, 5.881, 0.693], [-3.921, 1.96, 0.693], [-3.921, 5.881, 0.693], [-1.96, 5.881, 2.079], [-1.96, 9.802, 2.079], [-5.881, 5.881, 2.079], [1.96, 5.881, 2.079], [-1.96, 1.96, 2.079], [-1.96, 7.841, 3.465], [-5.881, 3.921, 3.465], [1.96, 3.921, 3.465], [1.96, 7.841, 3.465], [-1.96, 3.921, 3.465], [0.0, 3.921, 4.852], [0.0, 7.841, 4.852], [-3.921, 3.921, 4.852], [-3.921, 7.841, 4.852], [0.0, 0.0, 4.852], [0.071, 5.881, 6.236], [-3.894, 1.963, 6.258], [-3.969, 5.889, 6.203], [-3.85, 9.804, 6.24], [-0.02, 1.966, 6.262], [-1.97, 5.876, 7.481], [-5.903, 6.008, 7.635], [2.065, 5.823, 7.637], [-1.903, 9.816, 7.67], [-1.967, 1.954, 7.686], [-5.878, 4.11, 9.023], [-1.924, 4.066, 8.985], [-2.037, 7.699, 8.965], [2.073, 7.694, 9.092], [1.988, 3.968, 9.175], [-0.042, 7.146, 10.352], [-3.882, 4.142, 10.494], [-2.19, 1.929, 10.638], [-1.813, 9.791, 10.613], [0.026, 4.588, 10.493], [0.22, 0.592, 10.704], [-3.941, 7.906, 10.703], [-3.572, 5.924, 12.22], [-0.322, 8.323, 12.445], [1.99, 5.114, 12.689], [-6.646, 3.493, 12.681], [-1.288, 2.759, 12.957], [-6.386, 6.324, 12.88], [-0.689, 5.51, 12.918], [-3.933, 3.227, 13.087], [2.405, 7.806, 13.132], [-3.206, 8.64, 13.154], [-3.509, 5.908, 15.232], [-0.338, 8.275, 15.327], [1.982, 5.129, 15.376], [-6.638, 3.585, 15.386], [-1.112, 2.821, 15.511], [-6.211, 6.308, 15.942], [-0.762, 5.579, 15.945], [-3.901, 3.189, 15.962], [2.379, 7.893, 16.002], [-3.07, 8.638, 15.963], [-1.52, 9.844, 17.602], [0.058, 1.209, 17.62], [-2.324, 4.4, 17.592], [-4.647, 7.464, 17.578], [0.812, 6.729, 17.602], [-5.053, 4.741, 18.216], [0.442, 3.977, 18.194], [-1.92, 7.12, 18.225], [-4.27, 10.216, 18.205], [-2.696, 1.641, 18.221], [-1.515, 9.859, 20.473], [0.049, 1.24, 20.482], [-2.318, 4.385, 20.465], [-4.65, 7.498, 20.472], [0.834, 6.737, 20.456], [-5.046, 4.759, 21.085], [0.43, 3.993, 21.071], [-1.917, 7.12, 21.09], [-4.263, 10.254, 21.074], [-2.696, 1.644, 21.089]]}}], "notes_on_the_results": {"notes": ["at electron barriers under 0.13 eV the Fermi level is inside r²SCAN's own conduction band, whose electrons may hold the barrier up", "in 1 of its 2 cells the two crystals have mixed, so the interface isn't abrupt: the barrier there is that of the mixed layer found, and not of the contact's own crystal and face, and the interface energy includes the heat of that reaction, as far as this thin cell and short search let it go", "the search could add or remove atoms at the chemical potentials given, as if from a reservoir, and the interface energy includes what that gained; had the two crystals been their only source, with pure elements left over, the same cells would give 0.48 J/m², or less if those elements reacted in turn"]}, "run_times": ["structure search with the learned potential PET-MAD, 6 runs (108 to 143 atoms): 428 to 1,009 s each on 16 vCPUs (AMD EPYC).", "r²SCAN relaxation in our DFT code, 2 runs (108 to 138 atoms): 60 to 207 s each on 16 vCPUs (AMD EPYC).", "r²SCAN single point in our DFT code (108 atoms): 400 s on 16 vCPUs (AMD EPYC).", "r²SCAN single point in our DFT code (138 atoms): 249 s on 16 vCPUs (Intel Xeon)."]}